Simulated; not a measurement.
{"formula": "Y6In2C", "space_group": "Fm-3m", "property": "magnetic moments under pressure", "method": {"name": "r²SCAN, from cells of slightly less and more volume with the shape and atoms relaxed, at 0 K", "program": "dft", "known_error": "In our tests of r²SCAN on three strongly magnetic metals, the net moment's fall with pressure was within 12% of the measured one in two of them, but three times too small in YFe₂, and in 29 crystals whose d ln m/d ln V was 1 or more, another meta-GGA found no magnetic order in half, and typically differed by a factor of two in the rest."}, "caution": "The crystal's structure or ground state is in some doubt; see the notes after the results.", "structure": {"cell": {"a": 9.813}, "sites": [["Y", "24e", 0.2448, 0, 0], ["In", "8c", 0.25, 0.25, 0.25], ["C", "4a", 0, 0, 0]], "relaxed_in": "r²SCAN", "starting_structure": "a calculated one from the Alexandria database"}, "values": {"log_moment_slope_with_log_volume": 2.52, "hydrostatic_bulk_modulus_GPa": 60.1}, "ground_state": {"method": "r²SCAN", "program": "dft", "energy_above_hull_meV_per_atom": 16, "magnetic_order": "ferromagnetic", "kind_of_order_is_decided_in_this_method": false}, "notes_on_the_results": {"notes": ["With 2% less and more volume (steps of 0.02 in ln V), and the shape and atoms relaxed, in the same magnetic order, the pressure changes by +1.25 and −1.15 GPa, which is a bulk modulus of 60.1 GPa.", "The integral of the spin density's size, which is 0.14 μB per atom, changes by −4.99% when squeezed and by +5.08% when stretched, so d ln m/d ln V is 2.52. The net moment changes by −0.047 and +0.048 μB per formula unit.", "The remaining notes are on the crystal's structure and ground state.", "DFT often gives a metal weak moments that the real one lacks, so this one's may not be real."]}, "run_times": {"this_property": ["r²SCAN relaxation in a fixed cell, 3 runs (9 atoms, 7×7×7 k-mesh, spin-polarised): from 9 s (1 step) to 16 s (3 steps) on 16 vCPUs (AMD EPYC), summing to 39 s."]}}